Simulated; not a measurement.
{"title": "The resistivity that dilute B adds to Au", "method": "Plane-wave PAW DFT in our DFT code, at 570 eV with a Fermi–Dirac smearing of 0.1 eV. In a small cell of 64 sites, r²SCAN relaxed each defect from one or more shaken starts with no symmetry, and the lowest end was searched for lower electronic and magnetic states in each functional but LAK, which is run without spin, and only where r²SCAN finds no moment. A moment that gains under 0.01 eV is dropped. That form, and up to two within 0.2 eV of it, were then relaxed with their symmetry held in a large cell of 216 sites at the crystal's own lattice, which chose between them. The resistivity is that of a lone defect in the infinite metal, to all orders in the large cell's self-consistent potential (on 3×3×3 k-points), and is averaged over its equivalent sites and orientations. One at.% is one defect for each 100 of the crystal's atoms. PBEsol, RPBE and LAK take the same structure, scaled to their own volume of the crystal. It's the cold, dilute limit, with no phonons, clusters or Kondo effect, and with no spin–orbit coupling unless that is named.", "our tests": "In our r²SCAN tests on about ten symmetric defects in six good metals, a denser mesh or a smearing of 0.04 eV changed the resistivity by at most 2%, and a cell of half the size by at most 4% (or 5% for one very weak scatterer). On 28 impurities' places, about twice as many fresh starts of the same kinds found nothing lower by more than about 0.01 eV, but other kinds of start often did. The functionals' spread is no bound on the error. Every guest between the sites also had a separate search, which began with it in a host atom's place. That found a lower form for about one in twelve, all in compounds, and their records give that form or tell of it. About half of all the guests between the sites also had a wider search in VASP, which led to a form lower than ours for about 4% of them, so some of the rest probably have one too. Where H, B, C, N, O, F, P, S, Cl or Ar stands for a host atom, it was also searched from farther off that site. That found a lower form or pair at about one site in five, as their records say. Other guests had that search only in a few roomy hosts. About 600 of the searched sites also had a wider search in VASP, which led to a still lower form or pair at about 4% of them, so some of the rest probably have one too.", "lab check": "This method passed its lab check on elemental metals. The main method differed from the measured residual resistivities of 67 solutes and vacancies, in 12 elemental metals, by 30% on average, where our limit for passing is 35%. The 6 vacancies were off by a factor of 1.6 on average (5 too high), and the 12 solutes in cobalt by a factor of 1.6 on average (11 too low). The worst was a magnetic solute, too low by a factor of 4.9 in r²SCAN, but within a quarter in three other functionals. The main method differed from 6 less certain values, among them Ru's only two, by a factor of 2.3 on average. We found no measurement for Rh, Ir or a compound.", "host": {"formula": "Au", "structure": "fcc", "space group": "Fm-3m (225)", "a, b and c in r²SCAN, Å": [4.124, 4.124, 4.124]}, "defects": [{"defect": "B between the sites", "the added resistivity in the dilute limit, in µΩ·cm per at.%, as a mean over directions": {"r²SCAN": 4.54, "PBEsol": 4.28, "RPBE": 4.59, "LAK": 5.17}, "the methods' range, as % of their mean": 19, "that resistivity from the small cell, in r²SCAN": {"relaxed": 4.58, "relaxed, with spin–orbit coupling": 4.8}, "the relaxed defect, in r²SCAN": {"nearest atoms' distances from it, Å (and those of their sites in the perfect crystal)": ["6 Au at 2.17 (2.06)"], "largest move of a host atom, Å": 0.11, "swelling of the crystal at a fixed number of sites, Å³, from the stress": 11.8, "Bader charge, e": 0.45}, "search": {"starts": 4, "of which ended in this form": 3, "next lowest ends, in r²SCAN": [{"eV higher, in the small cell": 0.64, "nearest atoms": {"Au": 4}, "shortest distance, Å": 2.04}]}}, {"defect": "B bound to a vacancy on the Au site", "the added resistivity in the dilute limit, in µΩ·cm per at.%, as a mean over directions": {"r²SCAN": 5.93, "PBEsol": 5.66, "RPBE": 6.05, "LAK": 6.58}, "the methods' range, as % of their mean": 15, "that resistivity from the small cell, in r²SCAN": {"relaxed": 5.88, "with the host's atoms left on their sites": 5.72, "relaxed, with spin–orbit coupling": 6.13}, "the relaxed defect, in r²SCAN": {"nearest atoms' distances from it, Å (and those of their sites in the perfect crystal)": ["4 Au at 2.12 (2.06)", "1 Au at 2.15 (1.97)"], "largest move of a host atom, Å": 0.18, "distance from the site's middle, Å": 2.16, "swelling of the crystal at a fixed number of sites, Å³, from the stress": 3.7, "Bader charge, e": 0.55}, "search": {"starts": 4, "of which ended in this form": 2, "next lowest ends, in r²SCAN": [{"eV higher, in the large cell": 0.03, "nearest atoms": {"Au": 6}, "shortest distance, Å": 2.15}, {"eV higher, in the small cell": 0.5, "nearest atoms": {"Au": 5}, "shortest distance, Å": 2.11}]}, "doubts": ["Some of these results are doubtful; see the notes after them."], "notes_on_the_results": {"doubts": ["Another form lies within 0.04 eV, and may be the real one."]}}], "where it sits": {"about": "Each place's energy over the lowest one's, in eV, with any host atom that it replaces returned to the crystal. Vibrations are left out, and this doesn't say how much dissolves.", "between the sites": {"r²SCAN": 0.0, "PBEsol": 0.0, "RPBE": 0.0}, "bound to a vacancy on the Au site": {"r²SCAN": 0.33, "PBEsol": 0.49, "RPBE": 0.26}}, "series": ["The resistivity of B between the sites in conductors for wiring", "The resistivity of foreign atoms between the sites of Au", "The resistivity of B in place of an atom in conductors for wiring", "The resistivity of foreign atoms on the Au site of Au"], "structures, in r²SCAN": {"crystal": {"primitive vectors, Å": [[0.0, 2.0622, 2.0622], [2.0622, 0.0, 2.0622], [2.0622, 2.0622, 0.0]], "atoms, Å": ["Au 0 0 0"], "supercell, in primitive vectors": [[6, 0, 0], [0, 6, 0], [0, 0, 6]]}, "B between the sites": {"place in the crystal, Å": [2.062, 2.062, 2.062], "nearest atoms, from there": ["B 0 0 0", "Au 0 0 -2.171", "Au 0 -2.171 0", "Au 2.171 0 0", "Au -2.171 0 0", "Au 0 2.171 0", "Au 0 0 2.171", "Au -2.083 -2.083 -2.083", "Au 2.083 2.083 -2.083", "Au 2.083 -2.083 2.083", "Au 2.083 2.083 2.083", "Au -2.083 -2.083 2.083", "Au -2.083 2.083 -2.083", "Au -2.083 2.083 2.083", "Au 2.083 -2.083 -2.083"]}, "B bound to a vacancy on the Au site": {"place in the crystal, Å": [0.0, 0.0, 0.0], "nearest atoms, from there": ["B 0 -2.157 0", "Au 2.024 2.018 0", "Au 0 2.018 -2.024", "Au 0 2.018 2.024", "Au -2.024 2.018 0", "Au -2.106 -1.943 0", "Au 0 -1.943 2.106", "Au 0 -1.943 -2.106", "Au 2.106 -1.943 0", "Au 2.064 0.045 2.064", "Au -2.064 0.045 -2.064", "Au -2.064 0.045 2.064", "Au 2.064 0.045 -2.064", "Au 0 4.094 0", "Au 0 0.033 4.159", "Au -4.159 0.033 0", "Au 4.159 0.033 0", "Au 0 0.033 -4.159", "Au 0 -4.308 0", "Au 2.054 4.109 -2.054", "Au 2.054 4.109 2.054", "Au -2.054 4.109 -2.054", "Au -2.054 4.109 2.054"]}}, "run_times": ["r²SCAN relaxation of the perfect crystal in our DFT code (1 atoms): 6 s on 8 vCPUs (AMD EPYC).", "r²SCAN relaxations from several starts, without symmetry, in our DFT code, 2 runs (64 to 65 atoms): 809 to 2,566 s each on 16 vCPUs (AMD EPYC 9R45, Intel Xeon 6975P-C).", "r²SCAN search for lower electronic states in our DFT code, 2 runs (64 to 65 atoms): 1,089 to 1,113 s each on 16 vCPUs (Intel Xeon 6975P-C).", "PBEsol stresses of the perfect crystal, for its volume, in our DFT code (1 atoms): 8 s on 8 vCPUs (AMD EPYC).", "PBEsol search for lower electronic states in our DFT code, 2 runs (64 to 65 atoms): 330 to 378 s each on 16 vCPUs (Intel Xeon, Intel Xeon 6975P-C).", "RPBE stresses of the perfect crystal, for its volume, in our DFT code (1 atoms): 7 s on 8 vCPUs (AMD EPYC).", "RPBE search for lower electronic states in our DFT code, 2 runs (64 to 65 atoms): 152 to 439 s each on 16 vCPUs (AMD EPYC, Intel Xeon 6975P-C).", "r²SCAN relaxation in our DFT code (217 atoms): 209 s on 16 vCPUs (Intel Xeon 6975P-C).", "r²SCAN residual resistivity in our DFT code, 4 runs (64 to 217 atoms): 61 to 619 s each on 16 vCPUs (Intel Xeon, Intel Xeon 6975P-C).", "PBEsol residual resistivity in our DFT code, 2 runs (216 to 217 atoms): 603 to 605 s each on 16 vCPUs (AMD EPYC, Intel Xeon 6975P-C).", "RPBE residual resistivity in our DFT code, 2 runs (216 to 217 atoms): 933 to 1,152 s each on 16 vCPUs (Intel Xeon).", "LAK stresses of the perfect crystal, for its volume, in our DFT code (1 atoms): 8 s on 8 vCPUs (AMD EPYC).", "LAK residual resistivity in our DFT code (217 atoms): 400 s on 16 vCPUs (AMD EPYC).", "r²SCAN+SOC residual resistivity in our DFT code, 2 runs (64 to 65 atoms): 590 to 875 s each on 16 vCPUs (Intel Xeon 6975P-C).", "r²SCAN single point on the perfect supercell in our DFT code, 2 runs (64 to 216 atoms): 9 to 93 s each on 16 vCPUs (AMD EPYC, Intel Xeon).", "PBEsol single point on the perfect supercell in our DFT code (216 atoms): 62 s on 16 vCPUs (Intel Xeon).", "RPBE single point on the perfect supercell in our DFT code (216 atoms): 108 s on 16 vCPUs (Intel Xeon Platinum 8259CL).", "r²SCAN stresses of the perfect crystal, for its volume, in our DFT code (1 atoms): 6 s on 8 vCPUs (AMD EPYC).", "r²SCAN relaxation in our DFT code, in which at least one calculation stopped for want of memory, 2 runs: 484 to 1,092 s each on 16 vCPUs (Intel Xeon, Intel Xeon 6975P-C).", "r²SCAN relaxation in our DFT code, 2 runs (216 atoms): 26 to 29 s each on one H100.", "r²SCAN residual resistivity in our DFT code, in which at least one calculation stopped for want of memory: 632 s on 16 vCPUs (Intel Xeon 6975P-C).", "r²SCAN residual resistivity in our DFT code (216 atoms): 31 s on one H100.", "LAK residual resistivity in our DFT code, in which at least one calculation stopped for want of memory: 498 s on 16 vCPUs (AMD EPYC 9755).", "LAK residual resistivity in our DFT code (216 atoms): 34 s on one H100."]}